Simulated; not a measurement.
{"formula": "WPt6Ag", "space_group": "P4/mmm", "property": "optical response and colour of a metal", "method": {"name": "r²SCAN", "program": "dft", "known_error": "In our tests on 21 metals, its reflectance near 633 nm missed the measured one by 4 percentage points in the median, but by 19 to 28 in copper, TiN and AuAl₂, and in an earlier test by 38 in VN."}, "notes": ["The spectrum is that of independent particles, without local fields or spin–orbit coupling. The free electrons' damping isn't calculated, but taken as 0.1 eV. The transitions between bands are smeared by 0.1 eV, and their lifetimes, which would smooth peaks and dips, are left out.", "A reflectance is a flat surface's at normal incidence, and the colour is that of its mirror reflection in daylight. They and ε are means over polarisations. The film is free-standing and has that mean ε, and the sunlight is AM1.5G. The sphere is far smaller than the wavelength, and a value for a range is a mean over photon energy.", "The lowest plasmon is taken as the first energy at which ε₁ rises through zero with an ε₂ under 2, or under 5 if that zero is sharp."], "structure": {"cell": {"a": 3.98, "c": 7.797}, "sites": [["W", "1a", 0, 0, 0], ["Pt", "1c", 0.5, 0.5, 0], ["Pt", "1d", 0.5, 0.5, 0.5], ["Pt", "4i", 0, 0.5, 0.2388], ["Ag", "1b", 0, 0, 0.5]], "relaxed_in": "r²SCAN", "starting_structure": "a calculated one from the Alexandria database"}, "values": {"unscreened_plasma_energy_of_free_electrons_eV": 3.51, "least_unscreened_plasma_energy_over_polarisations_eV": 2.98, "polarisation_of_plasmon_and_onset": "across c", "lowest_plasmon_eV": null, "interband_onset_eV": null, "reflectance_percent": {"450 nm": 69, "550 nm": 69, "633 nm": 70, "650 nm": 70}, "permittivity_at_633_nm": {"ε1": -5.2, "ε2": 53}, "interband_ε2": {"0.5 eV": 51, "0.75 eV": 76, "1 eV": 62, "1.25 eV": 53, "1.5 eV": 45, "2 eV": 50, "3 eV": 19, "5 eV": 6.7}, "plasmonic_quality_−ε1/ε2_at_633_nm": 0.1, "colour_CIELAB": {"L*": 87, "a*": 0, "b*": 0, "C*": 0}, "sunlight_absorbed_by_an_opaque_piece_percent": 33, "daylight_through_a_10_nm_film_percent": 9, "width_of_hyperbolic_range_eV": 0.0, "absorption_of_a_small_sphere_in_water_um2_per_um3": {"400 to 700 nm": 8.1, "700 to 1350 nm": 2.5}, "mean_interband_ε2_from_800_to_2500_nm": 59}, "ground_state": {"method": "r²SCAN", "program": "dft", "energy_above_hull_meV_per_atom": 13, "magnetic_order": "none"}, "notes_on_the_results": {"notes": ["The free electrons' plasma energy is 3.51 eV (3.7 across c and 3.0 along c). The plasmon is given for light polarised across c, where the crystal conducts best. That polarisation's ε₁ first rises through zero at 0.42 eV, but with an ε₂ of 71 that is too damped to count as a plasmon. That polarisation has no plasmon up to 24 eV.", "Up to 8 eV, the mean ε₂ of the transitions between bands has local peaks of 77 at 0.8 eV and 57 at 1.8 eV. For light polarised across c, the ε₂ of the transitions between bands is already over 1 at 0.3 eV, the lowest energy that is looked at, so no onset is given.", "At 633 nm, by axis, ε is −12 + 48i across c and 8.5 + 64i along c.", "The absorption of a small sphere of it in water has no strong, clear peak between 0.5 and 5 eV, but rises to 79 μm² per μm³ by 5 eV. The sphere's plasmon needs ε₁ near −3.5 and a small ε₂.", "From 1.79 eV to 2.03 eV, ε₁ is negative for one polarisation and positive for another, and that is the widest of several such stretches. But to count as hyperbolic it has to be larger in size than ε₂ in both, and no such range is 0.05 eV wide. Within that stretch it comes nearest at 1.92 eV, where ε is −9.8 + 50i across c and 13 + 64i along c."]}, "run_times": {"this_property": ["r²SCAN single point with independent-particle optics (8 atoms, 486 k-points, 144 bands, k·p interpolation between the k-points): 2.0 min on 4 vCPUs (AMD EPYC)."]}}